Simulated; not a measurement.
{"material": "amorphous SiO₂/largely crystalline HfO₂ with an oxide layer of 75% Nb and 25% Te", "family": "dipole layers between amorphous silica and largely crystalline hafnia", "design": {"dopant": "Te", "codopant": "Nb", "share": 75}, "added_cations_1e14_per_cm2": {"Nb": 5.44, "Te": 1.81}, "method": "Learned potentials made this structure. NEP89 quenched the two films, and PET-MAD relaxed them, and then, with every mass set to 25 u, melted the middle of the stack at 5000 K, held it at 3200 K for 4.5 ps, cooled it to 1400 K in 9 ps and then to 100 K, and relaxed it. r²SCAN at 500 eV (PAW, Γ point, dipole correction) then relaxed it for up to 12 steps, towards 0.12 eV/Å. Atoms tagged 0 stayed where the potentials put them, and those tagged 2 moved as one body. The undoped stacks' and crystalline oxides' values were calculated beforehand in the DFT code, with the same PAW files. A threshold shift is the vacuum step of a blank, which is the same stack with a layer of HfO₂, less this stack's.", "check_against_measurements": "This method missed its check: for six elements, differences between mean shifts were 0.32 V off, where 0.25 was allowed and predicting no change gives 0.44. That supports a large change's direction, and not its size. The other quantities are unchecked. No measured shift was compared for Nb. No measured shift was compared for Te.", "limits": "There is no silicon channel, gate metal or fixed charge, and the layer was put at the interface by hand. The potentials have no explicit long-range electrostatics. PET-MAD's energies favour large dipoles more than r²SCAN's do, so it probably exaggerates differences between layers. The slab's free faces can set its gap. The melt's height is fixed by an assumed volume for each oxide, which the added thickness mostly repeats.", "note": "This is one small glass. Its step scatters from glass to glass by 0.6 to 1.2 V, depending on the layer, so only the mean of many is a prediction. A state's shares are as the DFT code divides it among the atoms, and another division would give other shares.", "zero_of_the_shifts": "The blank only adds HfO₂ to HfO₂, which should shift nothing, yet its vacuum step lies 0.26 ± 0.05 V from that of the stack with no layer, for an unknown cause. So the zero of these shifts is unsure by about that much, and those from the blank were mostly more negative than the measured ones.", "threshold_shift_of_all_cells_V": {"mean": -0.487, "standard_error": 0.064, "cells": 126, "mean_from_the_stack_with_no_layer": -0.21}, "r2SCAN": {"vacuum_step_hafnia_less_silica_eV": -1.552, "slab_gap_eV": 3.082, "highest_filled_state_shares": {"Si": 0.0, "O": 0.93, "Hf": 0.04, "Nb": 0.01, "Te": 0.02}, "lowest_empty_state_shares": {"Si": 0.01, "O": 0.32, "Hf": 0.02, "Nb": 0.6, "Te": 0.04}, "threshold_shift_V": -0.075, "largest_force_left_eV_per_angstrom": 0.113, "dopants": {"Nb": {"effective_coordination_number": 4.91, "oxygen_bond_angstrom": 1.942, "share_of_its_oxygens_on_Si": 0.12, "share_of_its_oxygens_on_Hf": 0.58}, "Te": {"effective_coordination_number": 3.36, "oxygen_bond_angstrom": 1.917, "share_of_its_oxygens_on_Si": 0.29, "share_of_its_oxygens_on_Hf": 0.29}}, "Si_O_Si_bridges": 45, "oxygens_on_one_Si": 6, "O_O_bonds": 0}, "structure_from_the_learned_potentials": {"cell_angstrom": [10.5, 10.5, 30.0], "elements": "Si Si O O Si O O Si O Si Si Si O O O O Si Si O O O O Si O O O O O Si O Si O O O O O Si O Si O Si O O O O O O O O O Si O Si Si Si Si O Si O O O O O Si Si O O O O O O Si O O O O O O Hf O O O O O Hf O O Hf O Hf O O Hf O O O Hf Hf O Hf Hf O O Hf O O O O Hf Hf O Hf Hf Hf O O O O Hf O O O O O O O Hf O Hf Hf O O Hf O O O O Hf Hf Hf O Hf O O O O Nb O O O O O O Nb Nb O O O Te Te O O O O Nb O Nb O O Nb O", "tags": "100111101110010111010010101001011010100111000111111010001110000100111010112212212112222221111121121222211212222121211112221111112122212121211122111111111111111111111111111", "positions_angstrom": [[8.283, 4.469, 13.441], [10.06, 7.42, 6.372], [2.42, 7.739, 7.51], [3.641, 8.1, 9.816], [0.296, 0.053, 13.712], [0.649, 3.494, 9.483], [6.195, 5.54, 10.367], [6.4, 3.985, 6.918], [5.561, 10.266, 10.735], [2.427, 1.486, 12.05], [8.29, 2.409, 11.477], [7.18, 6.887, 6.066], [9.618, 8.591, 7.424], [5.069, 4.6, 12.782], [2.889, 2.609, 8.434], [0.583, 9.371, 9.796], [0.61, 3.554, 11.09], [7.456, 4.771, 9.645], [6.654, 5.325, 5.976], [0.298, 5.108, 11.425], [2.307, 5.9, 5.714], [6.117, 7.909, 5.335], [4.841, 5.156, 11.205], [0.992, 3.598, 6.908], [4.103, 4.184, 10.127], [8.722, 7.001, 5.506], [9.681, 7.576, 11.168], [6.251, 1.048, 8.482], [8.091, 9.01, 7.788], [4.949, 9.886, 18.512], [3.432, 8.661, 8.36], [2.061, 0.745, 10.658], [1.616, 0.907, 13.315], [0.709, 1.144, 8.356], [7.602, 3.392, 10.432], [4.889, 4.062, 7.488], [9.467, 6.002, 11.155], [2.571, 5.163, 8.189], [4.986, 8.916, 5.96], [1.68, 7.792, 11.609], [1.525, 0.088, 9.286], [10.442, 9.687, 12.39], [0.806, 8.001, 5.468], [0.138, 6.085, 7.133], [6.625, 2.439, 6.337], [1.927, 8.181, 16.941], [7.776, 0.979, 10.95], [8.363, 5.559, 12.255], [9.9, 2.543, 11.505], [8.783, 5.674, 9.731], [3.258, 7.828, 11.343], [2.778, 10.134, 8.353], [0.361, 8.654, 11.243], [1.266, 2.675, 8.243], [3.678, 4.028, 8.554], [6.469, 0.862, 6.857], [8.747, 5.118, 16.704], [4.838, 10.283, 12.198], [7.79, 2.981, 12.936], [7.447, 4.266, 8.117], [7.717, 10.283, 6.801], [4.834, 8.659, 7.566], [3.55, 8.438, 5.273], [6.818, 0.244, 9.834], [1.484, 5.181, 6.963], [7.299, 7.582, 7.551], [1.97, 3.041, 11.823], [7.734, 9.514, 9.285], [9.525, 1.032, 14.008], [5.354, 0.035, 5.932], [8.604, 2.832, 15.95], [2.321, 7.546, 5.895], [8.971, 0.126, 16.602], [7.59, 2.604, 18.976], [3.64, 4.371, 24.676], [6.085, 7.865, 24.723], [5.114, 0.844, 20.583], [6.405, 6.114, 22.911], [7.522, 0.866, 23.191], [3.807, 9.037, 12.241], [3.684, 6.11, 22.715], [1.196, 5.975, 19.708], [2.656, 7.844, 21.122], [8.939, 9.613, 22.714], [7.522, 4.365, 23.197], [8.893, 7.866, 24.672], [3.639, 0.866, 24.666], [2.274, 7.863, 23.193], [6.08, 0.861, 24.716], [1.055, 3.92, 19.442], [7.922, 0.815, 20.961], [7.506, 9.505, 19.027], [8.805, 9.394, 20.526], [6.479, 7.072, 16.327], [8.887, 0.868, 24.668], [3.711, 1.187, 16.534], [0.049, 9.393, 16.913], [10.187, 6.113, 24.3], [8.513, 6.461, 19.274], [2.274, 4.365, 23.197], [4.938, 9.611, 24.295], [6.404, 2.616, 22.909], [1.159, 9.614, 22.913], [6.515, 6.044, 20.315], [4.802, 4.934, 20.527], [6.084, 4.36, 24.727], [3.498, 6.63, 18.546], [8.932, 2.619, 22.715], [4.936, 6.112, 24.303], [2.27, 0.865, 23.196], [3.683, 2.621, 22.716], [9.867, 6.389, 20.762], [7.525, 7.863, 23.197], [3.878, 2.526, 20.573], [1.154, 6.113, 22.906], [10.372, 8.207, 20.982], [2.422, 2.293, 19.094], [7.672, 7.73, 21.149], [8.708, 2.758, 20.602], [8.891, 4.371, 24.673], [3.686, 9.611, 22.71], [1.153, 2.614, 22.906], [2.557, 0.881, 21.116], [2.635, 9.573, 19.199], [2.504, 4.208, 20.982], [1.29, 3.006, 15.339], [2.299, 2.452, 16.953], [10.031, 4.331, 20.667], [10.186, 9.613, 24.302], [4.094, 9.4, 20.52], [0.835, 7.861, 24.723], [0.83, 0.865, 24.724], [4.936, 2.614, 24.302], [9.274, 7.839, 16.931], [0.834, 4.361, 24.723], [7.492, 4.435, 21.125], [3.643, 7.864, 24.665], [1.242, 0.533, 19.511], [10.184, 2.614, 24.3], [6.515, 0.647, 18.992], [0.807, 5.678, 16.189], [3.405, 9.856, 17.226], [6.41, 9.612, 22.903], [8.933, 6.116, 22.714], [4.006, 1.193, 12.325], [10.188, 9.863, 19.023], [6.241, 3.392, 17.618], [7.189, 5.057, 14.459], [5.417, 4.064, 16.013], [4.939, 2.869, 18.768], [0.258, 3.311, 17.682], [6.53, 5.222, 18.393], [4.41, 8.932, 15.733], [10.315, 4.033, 15.882], [7.997, 6.578, 17.372], [5.84, 10.027, 13.447], [0.559, 9.652, 15.009], [3.655, 5.978, 15.464], [8.076, 1.155, 15.33], [6.082, 8.689, 14.973], [3.91, 6.398, 11.622], [9.744, 4.406, 14.096], [0.001, 2.003, 20.094], [6.508, 1.509, 17.063], [2.485, 6.249, 16.88], [2.578, 4.416, 17.662], [3.294, 6.203, 20.353], [5.023, 7.536, 20.436], [5.559, 7.2, 13.897], [5.34, 5.371, 14.517], [1.428, 0.513, 17.42]]}, "structure_after_r2SCAN": {"cell_angstrom": [10.5, 10.5, 30.0], "elements": "Si Si O O Si O O Si O Si Si Si O O O O Si Si O O O O Si O O O O O Si O Si O O O O O Si O Si O Si O O O O O O O O O Si O Si Si Si Si O Si O O O O O Si Si O O O O O O Si O O O O O O Hf O O O O O Hf O O Hf O Hf O O Hf O O O Hf Hf O Hf Hf O O Hf O O O O Hf Hf O Hf Hf Hf O O O O Hf O O O O O O O Hf O Hf Hf O O Hf O O O O Hf Hf Hf O Hf O O O O Nb O O O O O O Nb Nb O O O Te Te O O O O Nb O Nb O O Nb O", "tags": "100111101110010111010010101001011010100111000111111010001110000100111010112212212112222221111121121222211212222121211112221111112122212121211122111111111111111111111111111", "positions_angstrom": [[8.381, 4.435, 13.419], [10.06, 7.42, 6.372], [2.42, 7.739, 7.51], [3.656, 8.099, 9.812], [0.384, 0.021, 13.655], [0.674, 3.504, 9.48], [6.223, 5.57, 10.33], [6.4, 3.985, 6.918], [5.584, 10.246, 10.714], [2.492, 1.474, 12.022], [8.323, 2.405, 11.452], [7.18, 6.887, 6.066], [9.618, 8.591, 7.424], [5.171, 4.584, 12.732], [2.889, 2.609, 8.434], [0.605, 9.353, 9.768], [0.65, 3.545, 11.086], [7.48, 4.777, 9.638], [6.654, 5.325, 5.976], [0.348, 5.102, 11.416], [2.307, 5.9, 5.714], [6.117, 7.909, 5.335], [4.886, 5.166, 11.182], [0.992, 3.598, 6.908], [4.128, 4.194, 10.118], [8.722, 7.001, 5.506], [9.714, 7.557, 11.154], [6.251, 1.048, 8.482], [8.091, 9.01, 7.788], [5.127, 9.881, 18.428], [3.432, 8.661, 8.36], [2.09, 0.738, 10.641], [1.718, 0.852, 13.285], [0.709, 1.144, 8.356], [7.604, 3.406, 10.445], [4.889, 4.062, 7.488], [9.511, 5.981, 11.136], [2.571, 5.163, 8.189], [4.986, 8.916, 5.96], [1.714, 7.794, 11.604], [1.53, 0.088, 9.278], [10.464, 9.697, 12.329], [0.806, 8.001, 5.468], [0.138, 6.085, 7.133], [6.625, 2.439, 6.337], [2.086, 8.157, 16.86], [7.799, 0.984, 10.919], [8.413, 5.533, 12.238], [9.933, 2.534, 11.468], [8.828, 5.649, 9.714], [3.294, 7.828, 11.345], [2.778, 10.134, 8.353], [0.392, 8.637, 11.213], [1.266, 2.675, 8.243], [3.678, 4.028, 8.554], [6.469, 0.862, 6.857], [8.93, 5.07, 16.659], [4.887, 10.272, 12.185], [7.867, 2.95, 12.932], [7.447, 4.266, 8.117], [7.717, 10.283, 6.801], [4.834, 8.659, 7.566], [3.55, 8.438, 5.273], [6.832, 0.241, 9.823], [1.484, 5.181, 6.963], [7.299, 7.582, 7.551], [2.008, 3.024, 11.814], [7.75, 9.51, 9.283], [9.661, 1.036, 13.982], [5.354, 0.035, 5.932], [8.786, 2.793, 15.891], [2.321, 7.546, 5.895], [9.14, 0.111, 16.534], [7.756, 2.592, 18.9], [3.826, 4.342, 24.576], [6.271, 7.836, 24.624], [5.295, 0.824, 20.515], [6.591, 6.084, 22.812], [7.708, 0.836, 23.092], [3.848, 9.034, 12.245], [3.87, 6.081, 22.616], [1.388, 5.946, 19.606], [2.83, 7.818, 21.024], [9.125, 9.584, 22.615], [7.708, 4.336, 23.098], [9.079, 7.837, 24.573], [3.825, 0.837, 24.567], [2.459, 7.834, 23.094], [6.266, 0.832, 24.617], [1.25, 3.883, 19.327], [8.104, 0.787, 20.863], [7.683, 9.491, 18.93], [8.98, 9.362, 20.425], [6.62, 6.989, 16.202], [9.072, 0.838, 24.568], [3.899, 1.147, 16.442], [0.198, 9.352, 16.826], [10.373, 6.084, 24.201], [8.683, 6.463, 19.162], [2.46, 4.336, 23.098], [5.124, 9.582, 24.195], [6.59, 2.586, 22.81], [1.345, 9.585, 22.814], [6.681, 6.028, 20.223], [4.971, 4.934, 20.427], [6.27, 4.331, 24.627], [3.672, 6.633, 18.447], [9.118, 2.59, 22.616], [5.122, 6.083, 24.203], [2.456, 0.836, 23.096], [3.869, 2.592, 22.617], [10.032, 6.354, 20.657], [7.711, 7.834, 23.097], [4.045, 2.475, 20.478], [1.34, 6.084, 22.806], [10.541, 8.164, 20.891], [2.613, 2.251, 18.986], [7.85, 7.704, 21.051], [8.899, 2.732, 20.502], [9.077, 4.342, 24.573], [3.872, 9.582, 22.611], [1.339, 2.585, 22.806], [2.73, 0.839, 21.012], [2.811, 9.541, 19.1], [2.678, 4.174, 20.877], [1.495, 3.012, 15.225], [2.488, 2.417, 16.844], [10.204, 4.308, 20.53], [10.372, 9.584, 24.203], [4.262, 9.382, 20.423], [1.021, 7.832, 24.623], [1.015, 0.836, 24.625], [5.121, 2.585, 24.202], [9.403, 7.815, 16.798], [1.02, 4.332, 24.624], [7.68, 4.424, 21.024], [3.828, 7.835, 24.566], [1.418, 0.505, 19.392], [10.37, 2.585, 24.2], [6.694, 0.633, 18.921], [0.958, 5.639, 16.139], [3.59, 9.822, 17.137], [6.595, 9.583, 22.804], [9.118, 6.086, 22.615], [4.075, 1.197, 12.292], [10.371, 9.818, 18.927], [6.398, 3.376, 17.535], [7.309, 5.009, 14.461], [5.52, 4.011, 15.949], [5.113, 2.839, 18.697], [0.459, 3.232, 17.571], [6.696, 5.194, 18.305], [4.61, 8.884, 15.669], [10.492, 3.979, 15.794], [8.155, 6.542, 17.263], [5.924, 10.014, 13.404], [0.651, 9.566, 14.911], [3.801, 5.953, 15.389], [8.213, 1.135, 15.289], [6.249, 8.627, 14.857], [3.95, 6.397, 11.624], [9.864, 4.381, 14.029], [0.194, 1.979, 19.998], [6.695, 1.493, 16.988], [2.627, 6.232, 16.811], [2.742, 4.4, 17.607], [3.451, 6.182, 20.248], [5.199, 7.53, 20.328], [5.698, 7.165, 13.782], [5.461, 5.35, 14.47], [1.602, 0.486, 17.308]]}, "run_times": ["melt and quench of 2 cells with the learned potential PET-MAD, 64 runs (171 atoms): 3,088 to 7,959 s each on 4 vCPUs (AMD EPYC, Intel Xeon).", "r²SCAN relaxation, 128 runs (171 atoms): 127 to 1,144 s each on 16 vCPUs (AMD EPYC, Intel Xeon).", "HSE06 single point, 4 runs (171 atoms): 452 to 833 s each on 16 vCPUs (AMD EPYC, Intel Xeon)."]}